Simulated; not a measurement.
{"material": "amorphous GaLaO₃ on monolayer WSe₂", "family": "amorphous insulators on monolayer channels", "design": {"channel": "WSe2", "host": "Ga", "guest": "La", "share": 0.5, "nitrogen": 0}, "what": "one cell of amorphous GaLaO₃", "formula": "Ga21La21O63", "method": "Quenched from the melt with the learned potential PET-MAD, which also gave the vibrations, and relaxed with its cell in r²SCAN (our DFT code). The gap with vibrations is from one snapshot, so its difference from the gap at rest is noisy. A gap is at Γ. It passes over one filled level for every 20 anions, and up to as many empty ones that are spread over fewer than ten atoms. The optical permittivity is from r²SCAN in VASP.", "check_against_measurements": {"summary": "This method failed its check, against 20 barriers for holes by photoemission on MoS₂ and WS₂ of one or more layers. A change of insulator was 1.31 eV off (root mean square), where 0.5 was allowed and predicting no change gives 1.28. The values were 1.0 eV off, and the worst, one each of TiO₂ and ZnO, 2.5 eV. Three changes of channel on silica were 0.95 eV off, against 0.57. Six conduction edges by internal photoemission were from 0.4 eV too low to 1.4 eV too high. These figures are from before hydrogen was tethered to the anions in the melt. The channel's gap, which the barrier for electrons subtracts, is unchecked, as are the density, the permittivity and the bonds.", "properties": {}}, "caveats": ["By our own rule, a cell is partly crystallised if its cations' strongest Bragg peak is over half a perfect crystal's. Glassy ones have 0.15 to 0.4 of it, and some lie between.", "The hybrid's gaps of these glasses can miss those of real films by about 2 eV either way. Silica's is 9.9 eV against a measured 8.9 (Afanas'ev and Stesmans, 2000)."], "quench_ps": 14.1, "partly_crystallised": false, "density_g_cm3": 5.559, "optical_permittivity_zz": 3.654, "gap_ev": {"r2scan": 3.701, "hse06": 4.748, "dielectric_dependent_pbe0": 5.705, "dielectric_dependent_pbe0_with_vibrations": 5.569}, "cations": {"Ga": {"anions_around": 4.19, "median_bond_angstrom": 1.863}, "La": {"anions_around": 6.81, "median_bond_angstrom": 2.505}}, "largest_force_left_ev_angstrom": 0.05, "structure_from_learned_potential": {"lattice_angstrom": [[11.704, 0.0, 0.0], [0.0, 11.704, 0.0], [0.0, 0.0, 11.704]], "sites_fractional": [["O", 0.4916, 0.4394, 0.4252], ["Ga", 0.3903, 0.8756, 0.364], ["Ga", 0.1114, 0.6001, 0.045], ["La", 0.8181, 0.398, 0.6615], ["Ga", 0.3746, 0.6295, 0.7237], ["O", 0.6495, 0.3014, 0.5938], ["O", 0.5059, 0.5876, 0.6399], ["Ga", 0.4806, 0.1031, 0.4458], ["O", 0.133, 0.4568, 0.9833], ["O", 0.2283, 0.3618, 0.2646], ["Ga", 0.3704, 0.5835, 0.1077], ["O", 0.4152, 0.8536, 0.5262], ["O", 0.8292, 0.0613, 0.3822], ["Ga", 0.9698, 0.4785, 0.4078], ["O", 0.0331, 0.1612, 0.2802], ["O", 0.0167, 0.8935, 0.2604], ["O", 0.5081, 0.6542, 0.0752], ["O", 0.9721, 0.4441, 0.5563], ["O", 0.4213, 0.1506, 0.5913], ["Ga", 0.0225, 0.3743, 0.8971], ["O", 0.6274, 0.7338, 0.5073], ["O", 0.1255, 0.539, 0.4232], ["Ga", 0.7422, 0.9294, 0.7687], ["O", 0.2721, 0.133, 0.8708], ["O", 0.6782, 0.0767, 0.7853], ["O", 0.0439, 0.7945, 0.5555], ["O", 0.4717, 0.2899, 0.8218], ["La", 0.6542, 0.0548, 0.2315], ["O", 0.8118, 0.7083, 0.6599], ["O", 0.4436, 0.9483, 0.9313], ["O", 0.6912, 0.4214, 0.1453], ["La", 0.0702, 0.3146, 0.1568], ["La", 0.2211, 0.8706, 0.6107], ["La", 0.569, 0.7867, 0.919], ["O", 0.775, 0.8394, 0.8918], ["O", 0.7937, 0.2058, 0.1993], ["O", 0.6928, 0.6648, 0.2633], ["O", 0.1718, 0.0851, 0.5932], ["La", 0.1793, 0.0242, 0.2557], ["O", 0.234, 0.8625, 0.3825], ["Ga", 0.754, 0.6771, 0.4115], ["La", 0.7573, 0.1247, 0.5696], ["O", 0.8719, 0.068, 0.944], ["O", 0.0665, 0.2269, 0.9658], ["O", 0.2709, 0.3397, 0.563], ["O", 0.5667, 0.2064, 0.3563], ["La", 0.469, 0.1001, 0.7957], ["Ga", 0.5666, 0.8684, 0.5667], ["O", 0.9506, 0.4765, 0.8019], ["La", 0.4293, 0.6224, 0.4474], ["La", 0.6022, 0.4618, 0.9648], ["Ga", 0.2008, 0.5074, 0.2894], ["O", 0.4742, 0.9971, 0.3229], ["O", 0.7171, 0.2828, 0.9431], ["La", 0.6713, 0.3786, 0.3772], ["La", 0.0728, 0.1206, 0.7616], ["O", 0.8286, 0.2735, 0.4582], ["Ga", 0.4488, 0.9833, 0.0896], ["O", 0.5041, 0.1272, 0.1122], ["O", 0.6016, 0.0125, 0.5171], ["La", 0.8586, 0.6468, 0.8489], ["La", 0.2939, 0.3467, 0.9012], ["O", 0.2453, 0.1826, 0.126], ["O", 0.3202, 0.1491, 0.3844], ["O", 0.603, 0.8618, 0.721], ["La", 0.0714, 0.735, 0.3661], ["Ga", 0.2708, 0.188, 0.53], ["O", 0.8406, 0.8174, 0.4326], ["O", 0.8759, 0.2128, 0.7368], ["Ga", 0.7873, 0.3085, 0.0828], ["O", 0.7927, 0.9123, 0.1899], ["O", 0.7268, 0.5395, 0.5033], ["Ga", 0.1812, 0.1192, 0.9987], ["Ga", 0.7871, 0.1667, 0.8618], ["La", 0.9197, 0.9136, 0.0388], ["Ga", 0.6664, 0.6246, 0.6311], ["Ga", 0.893, 0.8196, 0.5857], ["Ga", 0.5743, 0.7427, 0.1937], ["O", 0.3278, 0.485, 0.7654], ["O", 0.2741, 0.6576, 0.6032], ["O", 0.0811, 0.567, 0.1978], ["La", 0.1508, 0.4752, 0.6377], ["Ga", 0.8753, 0.9266, 0.3209], ["O", 0.9875, 0.6923, 0.0116], ["O", 0.3305, 0.5863, 0.2615], ["La", 0.255, 0.8528, 0.9464], ["O", 0.8563, 0.9532, 0.6611], ["O", 0.1564, 0.9205, 0.7859], ["O", 0.6943, 0.5376, 0.7667], ["O", 0.7302, 0.6117, 0.9951], ["Ga", 0.8928, 0.2073, 0.3301], ["O", 0.3153, 0.9235, 0.138], ["O", 0.1251, 0.3219, 0.7736], ["O", 0.4085, 0.4359, 0.0582], ["O", 0.5754, 0.8806, 0.113], ["La", 0.3988, 0.2709, 0.2287], ["O", 0.1121, 0.985, 0.0378], ["O", 0.8988, 0.6136, 0.3575], ["La", 0.8462, 0.5654, 0.155], ["La", 0.4693, 0.3699, 0.6277], ["O", 0.9134, 0.3948, 0.0366], ["O", 0.9247, 0.3884, 0.2882], ["O", 0.4723, 0.7563, 0.3093], ["O", 0.3923, 0.7401, 0.8286], ["O", 0.2538, 0.6638, 0.0342]]}, "structure_after_r2scan": {"lattice_angstrom": [[11.766, 0.22, 0.147], [0.22, 11.882, -0.035], [0.147, -0.035, 11.521]], "sites_fractional": [["O", 0.4888, 0.4383, 0.418], ["Ga", 0.3921, 0.8786, 0.3699], ["Ga", 0.1113, 0.602, 0.0428], ["La", 0.8181, 0.3963, 0.6581], ["Ga", 0.3717, 0.6238, 0.7269], ["O", 0.6495, 0.3038, 0.5947], ["O", 0.5049, 0.5773, 0.6411], ["Ga", 0.4825, 0.0984, 0.4487], ["O", 0.1331, 0.4593, 0.9816], ["O", 0.2309, 0.3647, 0.2626], ["Ga", 0.3681, 0.5877, 0.1084], ["O", 0.4124, 0.8623, 0.5355], ["O", 0.8272, 0.0558, 0.3773], ["Ga", 0.9652, 0.492, 0.406], ["O", 0.0343, 0.168, 0.2825], ["O", 0.0202, 0.8916, 0.2623], ["O", 0.506, 0.6538, 0.0777], ["O", 0.9703, 0.4402, 0.5508], ["O", 0.4191, 0.1514, 0.5942], ["Ga", 0.0235, 0.3789, 0.8988], ["O", 0.6203, 0.7314, 0.5131], ["O", 0.1225, 0.5407, 0.4258], ["Ga", 0.7421, 0.9318, 0.7707], ["O", 0.275, 0.1309, 0.8733], ["O", 0.6799, 0.0785, 0.7929], ["O", 0.0383, 0.7979, 0.5448], ["O", 0.4682, 0.2836, 0.8176], ["La", 0.6569, 0.0537, 0.2267], ["O", 0.8116, 0.7034, 0.6514], ["O", 0.4455, 0.9445, 0.9331], ["O", 0.692, 0.4233, 0.147], ["La", 0.0694, 0.3217, 0.1638], ["La", 0.2127, 0.8686, 0.6122], ["La", 0.5737, 0.7825, 0.9184], ["O", 0.7781, 0.841, 0.8922], ["O", 0.7965, 0.206, 0.195], ["O", 0.6934, 0.6681, 0.2625], ["O", 0.1714, 0.0813, 0.5978], ["La", 0.1776, 0.0251, 0.2605], ["O", 0.2366, 0.8676, 0.3865], ["Ga", 0.7515, 0.6809, 0.4123], ["La", 0.7527, 0.1244, 0.5685], ["O", 0.8975, 0.0611, 0.9094], ["O", 0.0678, 0.2302, 0.9746], ["O", 0.2654, 0.3349, 0.5613], ["O", 0.5679, 0.2013, 0.3597], ["La", 0.4694, 0.0952, 0.794], ["Ga", 0.5642, 0.8694, 0.5721], ["O", 0.9553, 0.4798, 0.7966], ["La", 0.4283, 0.6208, 0.4503], ["La", 0.6044, 0.4672, 0.9699], ["Ga", 0.2018, 0.5084, 0.2909], ["O", 0.4847, 0.99, 0.3279], ["O", 0.7268, 0.2814, 0.9432], ["La", 0.6734, 0.3769, 0.3722], ["La", 0.0676, 0.1215, 0.7706], ["O", 0.8266, 0.2694, 0.4531], ["Ga", 0.4513, 0.98, 0.0933], ["O", 0.505, 0.1212, 0.1134], ["O", 0.6001, 0.0123, 0.528], ["La", 0.8568, 0.6469, 0.844], ["La", 0.2956, 0.3448, 0.9028], ["O", 0.247, 0.1824, 0.1316], ["O", 0.3209, 0.1433, 0.3864], ["O", 0.603, 0.8681, 0.7276], ["La", 0.0878, 0.7347, 0.358], ["Ga", 0.2681, 0.1834, 0.5364], ["O", 0.8177, 0.8264, 0.4305], ["O", 0.8735, 0.213, 0.7254], ["Ga", 0.7931, 0.3132, 0.0826], ["O", 0.8031, 0.9185, 0.1759], ["O", 0.7259, 0.5381, 0.4958], ["Ga", 0.1839, 0.1216, 0.0042], ["Ga", 0.793, 0.1645, 0.8569], ["La", 0.9326, 0.9113, 0.0248], ["Ga", 0.6627, 0.6197, 0.629], ["Ga", 0.8858, 0.8173, 0.5769], ["Ga", 0.5716, 0.7412, 0.195], ["O", 0.3212, 0.4823, 0.7634], ["O", 0.2736, 0.6592, 0.6054], ["O", 0.082, 0.5672, 0.1977], ["La", 0.144, 0.4709, 0.6383], ["Ga", 0.874, 0.9191, 0.3155], ["O", 0.985, 0.6917, 0.0082], ["O", 0.3212, 0.5963, 0.2647], ["La", 0.2624, 0.8532, 0.951], ["O", 0.8488, 0.9504, 0.6542], ["O", 0.1538, 0.9138, 0.7962], ["O", 0.6957, 0.5412, 0.767], ["O", 0.7272, 0.6144, 0.9941], ["Ga", 0.8887, 0.1932, 0.3279], ["O", 0.3203, 0.9237, 0.1466], ["O", 0.1225, 0.3181, 0.7756], ["O", 0.4094, 0.4426, 0.0542], ["O", 0.5783, 0.8767, 0.1153], ["La", 0.3982, 0.2638, 0.2356], ["O", 0.1171, 0.99, 0.0445], ["O", 0.9029, 0.6311, 0.3606], ["La", 0.8483, 0.5712, 0.156], ["La", 0.4646, 0.3645, 0.6236], ["O", 0.9148, 0.399, 0.0341], ["O", 0.9144, 0.4093, 0.2838], ["O", 0.4691, 0.7541, 0.3138], ["O", 0.3989, 0.731, 0.8333], ["O", 0.2499, 0.6675, 0.0353]]}, "run_times": ["r²SCAN and HSE06 on the channel in our DFT code, 2 runs (3 to 12 atoms): 24 to 45 s each on 16 vCPUs (AMD EPYC, Intel Xeon).", "melt, quench and vibrations of the glass with PET-MAD, 6 runs (105 atoms): 1,977 to 2,139 s each on 4 vCPUs (AMD EPYC).", "r²SCAN relaxation of the glass in our DFT code, 6 runs (105 atoms): 121 to 1,697 s each on 16 vCPUs (AMD EPYC).", "levels of the glass in our DFT code, once with HSE06 and twice with dielectric-dependent PBE0, 6 runs (105 atoms): 342 to 593 s each on 16 vCPUs (AMD EPYC, Intel Xeon).", "melt and quench of the film with PET-MAD, 16 runs (137 atoms): 2,317 to 4,117 s each on 4 vCPUs (AMD EPYC).", "relaxation of the sheet on the film with PET-MAD and D3, 16 runs (173 atoms): 213 to 679 s each on 4 vCPUs (AMD EPYC, Intel Xeon).", "r²SCAN+rVV10 relaxation of the stack in our DFT code, 16 runs (173 atoms): 102 to 231 s each on 16 vCPUs (AMD EPYC, Intel Xeon)."]}